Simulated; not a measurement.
{"formula": "ScMg2Ag", "space_group": "Cmcm", "property": "orbital make-up of the electronic states", "method": {"name": "r²SCAN, with Löwdin's projections of the states", "program": "our DFT code", "known_error": "In our tests on 61 crystals, our DFT code and VASP agreed within 0.05 eV on a centre and 1 point on a share nine times in ten, but another choice of orbitals often changes a share by 10 to 60% of itself, and typically moves a centre by 0.1 eV, or by 0.3 for an early metal's d and 0.7 for a metal's p."}, "notes": ["Our DFT code projects the states on free atoms' orbitals, made orthogonal by Löwdin's method, and our own script averages over energy, so counts and shares are approximate.", "A shell's centre is the mean energy of the middle 80% of its filled states, over all its element's atoms, and its marks are the means around their 10% and 90% points. Its count includes its share of the bonds, so a formally empty shell has one too.", "Energies are from the Fermi level, and states are counted down to −12 eV, or −17 for Sc 3d. A shell may have gaps between its marks, so its centre is a mean and needn't be a level. Weight in a distant band can pull a mark far out, and the centre too.", "Densities of states are of both spins, and are converged to about 5%, except beside narrow peaks and in dips. Those at the Fermi level are averaged over about 0.1 eV, so beside a steep edge they take in its tail.", "The d shell of Sc is wide enough to take in part of the neighbours' states, so its weight in the filled states and at the Fermi level can be too high."], "caution": "Some of these results are doubtful; see the notes after them.", "values": {"filled_shells": {"Sc 3d": {"electrons_per_atom": 2.0, "centre_eV": -1.14, "lower_mark_eV": -3.9, "upper_mark_eV": -0.1}, "Ag 4d": {"electrons_per_atom": 9.8, "centre_eV": -5.46, "lower_mark_eV": -5.7, "upper_mark_eV": -5.1}}, "states_at_the_fermi_level_per_eV_per_atom": 0.67, "mean_states_per_eV_per_atom_in_ranges_from_the_fermi_level": {"−1.5 to 0 eV": 0.55, "−0.3 to 0 eV": 0.67, "0 to 0.3 eV": 0.64, "0 to 1.5 eV": 0.8}, "shares_at_the_fermi_level_percent": {"Sc 3d": 57, "Ag 4d": 1, "the rest": 42}, "states_at_the_fermi_level_per_eV_per_atom_of_its_element": {"Sc 3d": 1.53, "Ag 4d": 0.032}}, "structure": {"cell": {"a": 3.533, "b": 10.863, "c": 8.846}, "sites": [["Sc", "4c", 0, 0.0503, 0.25], ["Mg", "8f", 0, 0.3637, 0.0416], ["Ag", "4c", 0, 0.7599, 0.25]], "relaxed_in": "r²SCAN", "starting_structure": "a calculated one from the Alexandria database"}, "ground_state": {"method": "r²SCAN", "program": "our DFT code", "energy_above_hull_meV_per_atom": 12, "magnetic_order": "none"}, "notes_on_the_results": {"notes": ["Within 1.5 eV of the Fermi level the density of states, per eV and atom and averaged over about 0.1 eV, is highest (1.11) at +1.25 eV. Within 1.5 eV of the Fermi level it is lowest (0.36) at the lower end of that range.", "The rest of the states lies in shells that aren't named, such as most elements' outer s, or in no orbital, as between the atoms. At the Fermi level it is so large that the named shells are a poor description. Most metals' empty p shells aren't projected on, so their neighbours' counts and shares take in part of that weight."]}, "run_times": {"this_property": ["Our DFT code, r²SCAN single point with density of states (8 atoms, 484 k-points, 3,200-point k-mesh for the density of states): 55 s on 16 vCPUs (Intel Xeon)."]}}